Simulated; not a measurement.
{"formula": "MgZrZn17", "space_group": "R3m", "property": "optical response and colour of a metal", "method": {"name": "r²SCAN", "program": "dft", "known_error": "In our tests on 21 metals, its reflectance near 633 nm missed the measured one by 4 percentage points in the median, but by 19 to 28 in copper, TiN and AuAl₂, and in an earlier test by 38 in VN."}, "notes": ["The spectrum is that of independent particles, without local fields or spin–orbit coupling. The free electrons' damping isn't calculated, but taken as 0.1 eV. The transitions between bands are smeared by 0.1 eV, and their lifetimes, which would smooth peaks and dips, are left out.", "A reflectance is a flat surface's at normal incidence, and the colour is that of its mirror reflection in daylight. They and ε are means over polarisations. The film is free-standing and has that mean ε, and the sunlight is AM1.5G. The sphere is far smaller than the wavelength, and a value for a range is a mean over photon energy. The dip is the lowest clear local minimum from 390 to 750 nm, and its place is only rough.", "The lowest plasmon is taken as the first energy at which ε₁ rises through zero with an ε₂ under 2, or under 5 if that zero is sharp. The strongest peak of energy loss can lie far higher. Over 8 eV ε₁ often grazes zero, so the plasmon can be many eV wide, and another zero could have counted. Its energy hasn't been tested against measurement."], "values": {"unscreened_plasma_energy_of_free_electrons_eV": 3.87, "least_unscreened_plasma_energy_over_polarisations_eV": 3.79, "polarisation_of_plasmon_and_onset": "none, as they are those of the mean ε", "lowest_plasmon_eV": 12.67, "interband_onset_eV": null, "reflectance_percent": {"450 nm": 69, "550 nm": 66, "633 nm": 63, "650 nm": 63}, "permittivity_at_633_nm": {"ε1": -0.83, "ε2": 36}, "dip_in_reflectance": {"wavelength_nm": 670, "reflectance_percent": 63}, "interband_ε2": {"0.5 eV": 88, "0.75 eV": 85, "1 eV": 66, "1.25 eV": 47, "1.5 eV": 38, "2 eV": 36, "3 eV": 23, "5 eV": 4.1}, "plasmonic_quality_−ε1/ε2_at_633_nm": 0.02, "colour_CIELAB": {"L*": 85, "a*": 0, "b*": -3, "C*": 3}, "sunlight_absorbed_by_an_opaque_piece_percent": 32, "daylight_through_a_10_nm_film_percent": 11, "width_of_hyperbolic_range_eV": 0.0, "absorption_of_a_small_sphere_in_water_um2_per_um3": {"400 to 700 nm": 7.9, "700 to 1350 nm": 3.3}, "mean_interband_ε2_from_800_to_2500_nm": 64}, "structure": {"cell": {"a": 8.706, "c": 12.996}, "sites": [["Mg", "3a", 0, 0, 0.0074], ["Zr", "3a", 0, 0, 0.2984], ["Zn", "3a", 0, 0, 0.5309], ["Zn", "3a", 0, 0, 0.7329], ["Zn", "9b", 0.1659, 0.8341, 0.1203], ["Zn", "9b", 0.1661, 0.8339, 0.4616], ["Zn", "9b", 0.173, 0.827, 0.8116], ["Zn", "18c", 0.0041, 0.3092, 0.6311]], "relaxed_in": "r²SCAN", "starting_structure": "a calculated one from the Alexandria database"}, "ground_state": {"method": "r²SCAN", "program": "dft", "energy_above_hull_meV_per_atom": 19, "magnetic_order": "none"}, "notes_on_the_results": {"notes": ["The free electrons' plasma energy is 3.87 eV (3.8 across c and 4.0 along c). The mean ε₁ first rises through zero at 0.55 eV, but with an ε₂ of 96 that is too damped to count as a plasmon. The lowest zero that is sharp, or has little loss, is the plasmon at 12.67 eV.", "The mean ε₂ of the transitions between bands is already over 1 at 0.3 eV, the lowest energy that is looked at, so no onset is given. A clear window, in which it stays under 1 just above the plasmon, is looked for only where the plasmon lies under 5 eV.", "At 633 nm, by axis, ε is 0.65 + 38i across c and −3.8 + 32i along c.", "The absorption of a small sphere of it in water has no strong, clear peak between 0.5 and 5 eV, but rises to 56 μm² per μm³ by 5 eV. The sphere's plasmon needs ε₁ near −3.5 and a small ε₂.", "From 0.54 eV to 0.77 eV, ε₁ is negative for one polarisation and positive for another, and that is the widest of several such stretches. But to count as hyperbolic it has to be larger in size than ε₂ in both, and no such range is 0.05 eV wide. Within that stretch it comes nearest at 0.68 eV, where ε is 6.6 + 84i across c and −9.3 + 112i along c."]}, "run_times": {"this_property": ["r²SCAN single point with independent-particle optics (19 atoms, 200 k-points, 206 bands, k·p interpolation between the k-points): 3.6 min on 4 vCPUs (AMD EPYC)."]}}